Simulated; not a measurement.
{"formula": "Cs3SnCl7", "space_group": "P4/mbm", "property": "Mössbauer parameters", "of": {"nucleus": "119Sn"}, "method": {"name": "r²SCAN+rVV10", "program": "dft", "known_error": "In our tests its isomer shifts missed 27 measured ones by 0.12 mm/s on average, and its splittings were typically a quarter off, and too large for tin(II)."}, "notes": ["The parameters are for atoms at rest. Velocities are for the γ ray of 23.87 keV. The splitting has the sign of eQVzz, for the excited level's tabulated quadrupole moment Q of −132 mb (Stone, IAEA, INDC(NDS)-0833, 2021).", "The isomer shift is against CaSnO₃ or SnO₂, from the density at the nucleus by a straight line that is fitted to the measured shifts of 27 sites. How well it ranks similar crystals hasn't been tested.", "Spin–orbit coupling is left out, which can move the gradients at and beside Sn. In our tests it moved some heavy elements' by next to nothing, and Bi's in Bi₂Se₃ by over half.", "The remaining notes are on the crystal's structure and ground state.", "The gap of a halide in r²SCAN+rVV10 is typically 25 to 35% too narrow, by our tests."], "values": {"sites": {"Sn": {"isomer_shift_mm_per_s": 0.65, "quadrupole_splitting_mm_per_s": 0.23, "Vzz_1e21_V_per_m2": -2.68, "asymmetry": 0.37, "Vzz_axis": "at right angles to c (towards a neighbouring Cl)"}}}, "structure": {"cell": {"a": 10.014, "c": 7.246}, "sites": [["Cs", "2a", 0, 0, 0], ["Cs", "4h", 0.1774, 0.6774, 0.5], ["Sn", "2d", 0, 0.5, 0], ["Cl", "2b", 0, 0, 0.5], ["Cl", "4g", 0.1713, 0.6713, 0], ["Cl", "8k", 0.3792, 0.8792, 0.2414]], "relaxed_in": "r²SCAN+rVV10", "starting_structure": "a calculated one from the Alexandria database"}, "ground_state": {"method": "r²SCAN+rVV10", "program": "dft", "energy_above_hull_meV_per_atom": 41, "magnetic_order": "none"}, "notes_on_the_results": {"notes": ["By Löwdin's projections, Sn's valence shell holds 1.03 s and 1.78 p electrons, of which the p orbital along the axis of Vzz holds 0.60 electrons, and the two across it 0.59 each on average. These counts move charge from anions to cations, so they compare only between sites with like neighbours, and to about 0.03 electron. In our tests an imbalance of under 0.2 electron followed the gradient poorly. In a few test crystals an s electron was worth about +3.6 mm/s of shift, and a p electron −0.4."]}, "run_times": {"this_property": ["r²SCAN+rVV10 single point with electric field gradients (22 atoms, 54 k-points): 14 s on 16 vCPUs (Intel Xeon).", "r²SCAN+rVV10 single point (22 atoms, 54 k-points): 16 s on 16 vCPUs (Intel Xeon).", "Together these used 8.0 vCPU-minutes."]}}